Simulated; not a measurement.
{"formula": "CoPdSn4", "space_group": "P4/mmm", "property": "relaxed structure and formation energy", "method": {"name": "r²SCAN", "program": "dft", "known_error": "On magnetic metals in our tests, it missed measured formation enthalpies by 0.08 eV per atom and volumes by 2% on average. Its competing phases and elements may have used any of our builds. Put on one zero, their energies agreed within 0.13 meV per atom in nine of ten, but about one magnetic run in fifty ended in another state."}, "notes": ["A learned potential took the relaxation's first steps, and DFT finished it. No distortion of lower symmetry was looked for, except any that an order of spins or orbitals brings, so the crystal may be unstable against one.", "The hull is built from a list of measured and predicted phases of these elements, in the same method. Most of those were relaxed by a learned potential and then loosely by DFT, which in a few left the potential's cell as it was.", "In our tests the cohesive energies of 22 transition metals missed by 0.4 eV per atom on average, and a compound carries its elements' errors in proportion.", "The states at the Fermi level are averaged over about 0.1 eV.", "Our list of phases has no other structure of this formula, so none was compared.", "r²SCAN puts the magnetic metals Cr, Fe and Co too low in energy beside many of their compounds, so one that has been made can seem unstable, most of all where that element is among its competing phases. In our tests, the formation energies of CoSb, Co₂P, Zr₂Co, HfCo₂, FeGe, FeSi and Cr₃Si lay about 0.1 to 0.2 eV per atom above measured ones, but those of Pt's alloys with Cr or Fe (CrPt₃, FePt, FePt₃ and Fe₃Pt) lay about as far below. r²SCAN puts grey tin, the reference for Sn, about 0.1 eV per atom too far below white tin, the metal (against the real difference in Mehl et al., arXiv:2010.07168). So a metal's formation energy can be about 0.1 eV too high for each Sn atom, as our fit to measured intermetallics also finds, with a wide scatter. That changes its energy above the hull only where elemental Sn is a competing phase."], "caution": "Some of these results are doubtful; see the notes after them.", "structure": {"cell": {"a": 4.434, "c": 6.388}, "sites": [["Co", "1a", 0, 0, 0], ["Pd", "1d", 0.5, 0.5, 0.5], ["Sn", "4i", 0, 0.5, 0.2378]], "relaxed_in": "r²SCAN", "before_relaxation": {"source": "a calculated one from the Alexandria database", "space_group": "P4/mmm", "cell": {"a": 4.473, "c": 6.464}, "sites": [["Co", "1a", 0, 0, 0], ["Pd", "1d", 0.5, 0.5, 0.5], ["Sn", "4i", 0, 0.5, 0.2362]]}}, "values": {"formation_energy_eV_per_atom": -0.14, "energy_above_hull_meV_per_atom": 29, "cohesive_energy_eV_per_atom": 3.79, "band_gap_eV": 0.0, "states_at_fermi_level_per_eV_per_atom": 0.39, "unenhanced_sommerfeld_coefficient_mJ_per_K2_per_mol_of_atoms": 0.91, "density_g_per_cm3": 8.46, "volume_Å3_per_atom": 20.94, "magnetic_order": "antiferromagnetic", "kind_of_order_is_decided_in_this_method": false, "net_moment_μB_per_formula_unit": 0.0, "dimensions_of_bonding": 3, "is_polar": false, "nearest_neighbours_Å": {"Co–Sn": 2.69, "Pd–Sn": 2.78}, "neighbours": {"Co": "8 Sn at 2.69 Å [cube]", "Pd": "8 Sn at 2.78 Å [cube]", "Sn": "2 Co at 2.69 Å, 2 Pd at 2.78 Å and 6 Sn (1 at 3.04, 4 at 3.14 and 1 at 3.35 Å)"}, "lowest_mixture_of_other_formulas": [{"formula": "PdSn2", "space_group": "Fm-3m", "share_of_atoms": 0.5, "formation_energy_eV_per_atom": -0.338, "structure_is_by_analogy": true}, {"formula": "Sn", "share_of_atoms": 0.333}, {"formula": "Co", "share_of_atoms": 0.167}], "energy_above_that_mixture_meV_per_atom": 29}, "notes_on_the_results": {"notes": ["The formation energy is relative to ferromagnetic fcc Co (lower in r²SCAN than its usual form), fcc Pd (ferromagnetic in r²SCAN, unlike the real metal; the moments lower that metal by about 10 meV per Pd atom) and grey Sn.", "The PdSn₂ in the mixture lies 7 meV per atom below a measured form, which is in space group I4_1/acd (COD 1536200).", "The relaxed crystal is itself among the listed phases, one from Alexandria.", "The magnetic order is undecided, since the lowest states are too close to rank with confidence. Only some starts reach its moments, and DFT often gives such a metal moments that the real one lacks, so this one's may not be real.", "Its bands and formation energy have no values with spin–orbit coupling, since the further runs for that didn't find the crystal's magnetic state again. Those runs have no gap, with the coupling or without it."]}, "run_times": {"relaxation_and_ground_state": ["The learned potential PET-OMat, first guess at the structure, which DFT may not use (6 atoms): 10 s on 4 vCPUs (AMD EPYC).", "r²SCAN single point, 13 runs: from 5 s (6 atoms, 256 k-points, light settings) to 39 s (12 atoms, 128 k-points, spin-polarised, light settings) on 4 vCPUs (AMD EPYC), summing to 3.6 min.", "r²SCAN single point (12 atoms, 400 k-points, spin-polarised): 21 s on 16 vCPUs (AMD EPYC).", "r²SCAN relaxation, 9 runs: from 8 s (6 atoms, 720 k-points, 4 steps) to 36 s (12 atoms, 400 k-points, spin-polarised, 5 steps) on 16 vCPUs (AMD EPYC), summing to 2.4 min.", "r²SCAN single point with band energies (12 atoms, 400 k-points, bands at 99 k-points, spin-polarised): 30 s on 16 vCPUs (AMD EPYC).", "r²SCAN single point with density of states, 2 runs (12 atoms, 75 k-points, 600-point k-mesh for the density of states, spin-polarised): 16 to 21 s each on 16 vCPUs (AMD EPYC).", "r²SCAN+SOC single point with density of states (12 atoms, 75 k-points, 600-point k-mesh for the density of states): 59 s on 16 vCPUs (AMD EPYC).", "Together these used 92 vCPU-minutes."]}}